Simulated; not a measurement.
{"formula": "Pb2O3", "space_group": "P2_1/c", "property": "an insulator's quasiparticle gap, as photoemission measures it", "method": {"name": "a repeat of G₀W₀, starting from the crystal as relaxed in r²SCAN", "program": "VASP 6.6.1", "settings": {"start": "r²SCAN"}, "as_run": ["G₀W₀ was repeated only on a coarser k-mesh and with the smaller bases, with no estimate of the repeat's own error. The corrections for finer meshes and for the largest basis are our DFT code's in both results, and are unchecked."], "by_quantity": ["band gap, least direct gap: G₀W₀ from r²SCAN"], "the_first_calculation_in_general": "One step of many-body perturbation theory corrects a starting functional's band edges for screened exchange and correlation. Excitons, phonons and spin–orbit coupling, which usually lower absorption edges, are left out. Started from r²SCAN it averaged 0.1 eV above 24 simple solids' measured gaps, and started from HSE06 0.3, scattering by 0.2. From r²SCAN, shallow filled d levels left gaps too narrow, by 1.4 eV in CuCl and 0.5 in ZnO, probably partly because our basis is incomplete. Our DFT code calculates the quasiparticle levels. Our own scripts extrapolate them in plane waves and k-points, interpolate the corrections onto the crystal's denser bands, and for heavy atoms may estimate spin–orbit coupling from its effect in r²SCAN."}, "caution": "Some of these results are doubtful; see the notes after them.", "values": {"band_gap_by_G₀W₀_from_r²SCAN_in_eV": 2.22, "least_direct_gap_by_G₀W₀_from_r²SCAN_in_eV": 2.32, "excess_of_the_least_direct_gap_over_the_band_gap_by_G₀W₀_from_r²SCAN_in_eV": 0.1}, "structure": {"cell": {"a": 7.601, "b": 5.673, "c": 7.879, "beta": 113.02}, "sites": [["Pb", "4e", 0.0871, 0.2457, 0.1165], ["Pb", "4e", 0.3876, 0.7423, 0.8499], ["O", "4e", 0.0629, 0.0697, 0.3584], ["O", "4e", 0.1907, 0.5899, 0.551], ["O", "4e", 0.3677, 0.1272, 0.7621]], "relaxed_in": "r²SCAN", "starting_structure": "a calculated one from the Materials Project"}, "notes_on_the_results": {"notes": ["VASP repeated G₀W₀ from r²SCAN on the ground state's structure, with its own PAW files, on 2 k-points. A band edge lies off that mesh, so the two codes are taken to differ there as they do on it. VASP also repeated the runs that extrapolate the basis, up to a cutoff of 165 eV in the screening, on a coarse mesh. The corrections for finer meshes and higher cutoffs are our DFT code's.", "Band gap by G₀W₀: 2.22 eV with VASP's runs in place of those of our DFT code, against 2.21 from our DFT code alone. The least direct gap is 2.32 eV, against 2.31.", "G₀W₀ was repeated only on a coarser k-mesh and with the smaller bases, with no estimate of the repeat's own error. The corrections for finer meshes and for the largest basis are our DFT code's in both results, and are unchecked."]}, "run_times": {"this_calculation": ["VASP, G₀W₀@r²SCAN quasiparticle energies with their ground state, 2 runs (20 atoms, 2 k-points): 6.0 min (896 bands, 105 eV screening cutoff) and 11 min (832 bands, 100 eV screening cutoff) on 16 vCPUs (AMD EPYC).", "VASP, G₀W₀@r²SCAN quasiparticle energies with their ground state (20 atoms, 2 k-points, 1,620 bands, 165 eV screening cutoff): 20 min on 60 vCPUs (Intel Xeon).", "Together these used 25 vCPU-hours."]}}